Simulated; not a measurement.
{"formula": "SbICl4", "space_group": "P1", "property": "band gap", "method": {"name": "HSE06, without phonons or spin–orbit coupling, but for the values that name the coupling", "program": "dft", "known_error": ""}, "notes": ["The change that spin–orbit coupling makes to the gap is from HSE06 made self-consistent with it.", "Coordinates of k are in the reciprocal axes of the conventional cell."], "caution": "The crystal's structure or ground state is in some doubt; see the notes after the results.", "values": {"band_gap_eV": 1.74, "gap_type": "direct", "valence_top_at": "zone-boundary point k = (0.5, 0, 0)", "conduction_bottom_at": "zone-boundary point k = (0.5, 0, 0)", "least_direct_gap_eV": 1.74, "band_gap_with_spin_orbit_eV": 1.74, "gap_type_with_spin_orbit": "indirect, but nearly direct", "least_direct_gap_with_spin_orbit_eV": 1.76}, "structure": {"cell": {"a": 5.05, "b": 6.043, "c": 7.637, "alpha": 90.65, "beta": 106.31, "gamma": 112.6}, "sites": [["Sb", "1a", 0, 0, 0], ["I", "1a", 0.0776, 0.6175, 0.5438], ["Cl", "1a", 0.2932, 0.179, 0.3058], ["Cl", "1a", 0.5743, 0.7299, 0.0747], ["Cl", "1a", 0.6018, 0.753, 0.5714], ["Cl", "1a", 0.7838, 0.2883, 0.9305]], "relaxed_in": "r²SCAN+rVV10", "starting_structure": "a calculated one from the Alexandria database"}, "ground_state": {"method": "r²SCAN+rVV10", "program": "dft", "energy_above_hull_meV_per_atom": 95, "band_gap_eV": 1.04, "band_gap_with_spin_orbit_eV": 1.04, "magnetic_order": "none"}, "notes_on_the_results": {"notes": ["The remaining notes are on the crystal's structure and ground state.", "The crystal's relaxation moved far from the starting structure."]}, "run_times": {"this_property": ["HSE06 single point with band energies, 2 runs (6 atoms): 10 s (18 k-points, bands at 1 k-point) and 20 s (90 k-points, bands at 7 k-points) on 16 vCPUs (Intel Xeon).", "HSE06+SOC single point with band energies (6 atoms, 18 k-points, bands at 1 k-point): 58 s on 16 vCPUs (Intel Xeon).", "Together these used 23 vCPU-minutes."]}}